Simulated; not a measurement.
{"formula": "Ag2V4O11", "space_group": "C2/m", "property": "point defect", "of": {"defect": "W on V's site", "site": ["V", "4i", 0.1461, 0, 0.15]}, "method": {"name": "r²SCAN supercell at one k-point, searched from several starting structures in PBEsol, relaxed in VASP, given its energies by single points in our DFT code, corrected for its size, and set against HSE06's band edges", "program": "VASP 6.6.1 for the supercells' structures, with our DFT code for their energies, our DFT code for the band edges and the permittivity, and pydefect 0.10.1 for the correction", "known_error": "Twenty donors' levels were 0.15 eV from measured ones on average, but the seven deeper than 0.1 eV were 0.4 off and the worst 1.4; formation energies were 0.5 eV off for Schottky and Frenkel pairs, nearly all in halides, and a like calculation of neutral oxygen vacancies was 0.8 eV off. All those tests but the oxygen vacancies' had VASP's energies for the supercells, and not our DFT code's. The cells weren't relaxed again in our DFT code, which would usually change the energies only slightly."}, "notes": ["Only the nearest neighbours are listed, so longer bonds may be left out.", "Spin–orbit coupling is left out, though it is strong in the 5d shell of W, so any level or spin that involves that shell is less sure.", "The remaining notes are on the crystal's structure and ground state.", "r²SCAN puts Cu's and Ag's filled d levels too high, so such a compound's gap is typically 0.8 to 1.5 eV too narrow, and can close."], "caution": "Some of these results are doubtful; see the notes after them.", "structure": {"cell": {"a": 15.271, "b": 3.542, "c": 9.449, "beta": 127.24}, "sites": [["Ag", "4i", 0.1172, 0, 0.7261], ["V", "4i", 0.1461, 0, 0.15], ["V", "4i", 0.3663, 0, 0.5776], ["O", "2a", 0, 0, 0], ["O", "4i", 0.1652, 0, 0.4092], ["O", "4i", 0.1782, 0, 0.0172], ["O", "4i", 0.3187, 0, 0.3584], ["O", "4i", 0.3465, 0, 0.7819], ["O", "4i", 0.5005, 0, 0.3119]], "relaxed_in": "r²SCAN", "starting_structure": "a measured one from the Crystallography Open Database"}, "values": {"host_band_gap_eV": 1.9, "stable_charges": [1, 0], "further_charges_may_be_stable": true, "transition_levels": [{"charges": "+1/0", "above_valence_band_eV": 1.87, "below_conduction_band_eV": 0.03, "kind": "shallow donor"}], "formation_energy_with_fermi_level_at_valence_band_top_eV": {"+1": -1.55, "0": 0.32}, "formation_energy_with_fermi_level_in_mid_gap_eV": -0.6, "growth_for_these_energies": {"chemical_potentials_from_elements_at_0_K_eV": {"W": -6.08, "V": -6.1}, "in_equilibrium_with": ["elemental Ag", "solid AgV₃O₈ from the Materials Project", "solid AgVO₃ from the Materials Project", "solid WO₃ from the Materials Project"]}}, "ground_state": {"method": "r²SCAN", "program": "our DFT code", "energy_above_hull_meV_per_atom": 4, "magnetic_order": "none"}, "notes_on_the_results": {"notes": ["Charges from +2 to −1 were calculated, in a supercell of 102 atoms whose images lie 10.1 Å apart. There, at one mean-value k-point, away from Γ, VASP relaxed 14 defect structures with PBEsol, and then, with r²SCAN, the best at each charge that the defect held. A relaxation stops, often at its first step in the second functional, once it is predicted to gain under 4 meV more in the first or 8 meV in the second, and that gain is counted. One that runs out of steps may have up to 50 meV left. The size correction (after Kumagai and Oba) uses a static permittivity of 10 to 51 by axis. Of two sites it is on the one that is lowest at a charge of +1, by 0.31 eV in PBEsol. Its other charges were started only there, and on another site its levels may differ.", "Aligned by the mean electrostatic potential, HSE06's valence-band top lies 0.69 eV below r²SCAN's, and its conduction-band bottom 0.43 eV above r²SCAN's, whose gap is 0.78 eV with the supercell's settings. Unless it is said below, a deep level stays put while those edges move, so its depth changes by that edge's shift.", "The formation energies and levels are from single points in our DFT code with r²SCAN, at the same k-point, on the structures that VASP relaxed: the perfect cell's and the defect's at a charge of +1. The elements' energies are our DFT code's too, as the chemical potentials are. The structures, the spins, the orbitals that decide which states count and the band masses are VASP's. So are r²SCAN's own gap and band edges above.", "The level (+1/0) is shallow: no deeper state of its electron was found by a search that began in PBEsol, and a hydrogen-like model with a calculated band mass of 1.5 free-electron masses binds it by roughly 0.027 eV.", "At a charge of +1, it has 4 O at 1.73 to 1.90 Å, where V had 4 O at 1.60 to 1.86 Å.", "By these energies the crystal can't form from O₂ at 1000 K and 1 bar (−1.10 eV for O), so, of the growths that its competing phases allow, the one that needs the least of that gas is taken, whether or not it is the best. These energies put the crystal 4 meV per atom above its competing phases of other formulas, which is within the functional's error, so it is taken as level with them, which narrows the chemical potentials' range or fixes them.", "Where W has a partly filled d or f shell, its levels are less sure, since r²SCAN misplaces such a shell. At a charge of −1 the extra electrons spread widely from each of the search's usual starting structures that settled in PBEsol, whose conduction band lies too low. So four distorted starting structures were relaxed again at a k-point where that band lies 0.12 eV higher. None gave a settled structure with those electrons localised in the gap. A DX centre isn't ruled out.", "With the Fermi level less than 1.55 eV above the valence-band top its energy is below zero, so it would form until it had pushed the Fermi level back."]}, "run_times": {"this_property": ["Our DFT code, r²SCAN single point (17 atoms, 48 k-points): 9 s on 4 vCPUs (AMD EPYC).", "Our DFT code, HSE06 single point with band energies (17 atoms, 81 k-points, bands at 8 k-points): 3.9 min on 16 vCPUs (AMD EPYC).", "Our DFT code, r²SCAN single point with band energies (17 atoms, 108 k-points, bands at 4 k-points): 21 s on 4 vCPUs (AMD EPYC).", "Our DFT code, r²SCAN DFPT Γ-point phonons, permittivity and Born charges with their ground state (17 atoms, 120 k-points, further k-points of its own for the field's response): 73 s on 16 vCPUs (AMD EPYC).", "pydefect, finite-size charge corrections, 13 runs: 2 to 4 s each on 4 vCPUs (AMD EPYC), summing to 39 s.", "Our DFT code, r²SCAN single point, 2 runs (102 atoms, 1 k-point): 44 s and 90 s (charged cell) on 4 vCPUs (Intel Xeon).", "Its runs, timed or not, include those on the perfect crystal, and any on an element, but not those behind its hull of competing phases."]}}